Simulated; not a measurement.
{"formula": "Zn2Br3Cl", "space_group": "Pmm2", "property": "electric field gradients and quadrupole couplings", "method": {"name": "r²SCAN+rVV10", "program": "dft", "known_error": "In our tests on 74 crystals, 83 quadrupole couplings of various elements lay typically 10% from the measured ones, and within 25% four times in five, though small ones can be far off."}, "notes": ["The gradients are for atoms at rest. Vzz is the tensor's principal value of largest size. A coupling is the size of eQVzz/h, for the isotope's tabulated quadrupole moment Q (Stone, IAEA, INDC(NDS)-0833, 2021). A site's number counts its element's sites in the structure's order.", "The remaining notes are on the crystal's structure and ground state.", "The gap of a halide in r²SCAN+rVV10 is typically 25 to 35% too narrow, by our tests."], "caution": "Some of these results are doubtful; see the notes after them.", "values": {"sites": {"Zn1": {"Vzz_1e21_V_per_m2": 0.81, "asymmetry": 0.93, "isotope": "67Zn", "quadrupole_coupling_size_MHz": 2.39, "highest_NQR_line_MHz": 0.64}, "Zn2": {"Vzz_1e21_V_per_m2": -0.35, "asymmetry": 0.51, "isotope": "67Zn", "quadrupole_coupling_size_MHz": 1.04, "highest_NQR_line_MHz": 0.298}, "Br1": {"Vzz_1e21_V_per_m2": -27.4, "asymmetry": 0.48, "isotope": "79Br", "quadrupole_coupling_size_MHz": 204, "highest_NQR_line_MHz": 106}, "Br2": {"Vzz_1e21_V_per_m2": -28.0, "asymmetry": 0.56, "isotope": "79Br", "quadrupole_coupling_size_MHz": 209, "highest_NQR_line_MHz": 110}, "Br3": {"Vzz_1e21_V_per_m2": -27.6, "asymmetry": 0.59, "isotope": "79Br", "quadrupole_coupling_size_MHz": 206, "highest_NQR_line_MHz": 109}, "Cl": {"Vzz_1e21_V_per_m2": 12.3, "asymmetry": 0.98, "isotope": "35Cl", "quadrupole_coupling_size_MHz": 24.2, "highest_NQR_line_MHz": 13.9}}}, "structure": {"cell": {"a": 3.776, "b": 3.823, "c": 11.18}, "sites": [["Zn", "1a", 0, 0, 0], ["Zn", "1d", 0.5, 0.5, 0.4858], ["Br", "1b", 0, 0.5, 0.3521], ["Br", "1b", 0, 0.5, 0.8685], ["Br", "1c", 0.5, 0, 0.6181], ["Cl", "1c", 0.5, 0, 0.1164]], "relaxed_in": "r²SCAN+rVV10", "starting_structure": "a calculated one from the Open Quantum Materials Database"}, "ground_state": {"method": "r²SCAN+rVV10", "program": "dft", "energy_above_hull_meV_per_atom": 3, "magnetic_order": "none"}, "notes_on_the_results": {"notes": ["By Löwdin's projections, Cl's p orbital along the axis of Vzz holds 1.79 electrons, and the two across it 1.93 each on average. These counts move charge from anions to cations, so they compare only between sites with like neighbours, and to about 0.03 electron. In our tests an imbalance of under 0.2 electron followed the gradient poorly.", "Where the asymmetry is near 1, Vzz's sign and axis say little."]}, "run_times": {"this_property": ["r²SCAN+rVV10 single point with electric field gradients (6 atoms, 270 k-points): 23 s on 4 vCPUs (Intel Xeon).", "r²SCAN+rVV10 single point (6 atoms, 270 k-points): 23 s on 4 vCPUs (Intel Xeon).", "Together these used 3.1 vCPU-minutes."]}}